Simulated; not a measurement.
{"property": "hyperfine couplings of a paramagnetic defect, as ESR and ENDOR would see them", "host": "rutile GeO₂", "formula": "GeO2", "defect": "N on a site of O next to N on a site of O", "symbol": "N_O–N_O", "charge": -1, "spin_S": "1/2", "method": "Every coupling is calculated by DFT, and not measured, in the plane-wave PAW program VASP 6.6.1 (a patched build), with the tensors as in Szász, Hornos, Marsman and Gali (Phys. Rev. B 88, 075202). Each is under its method's name: the screened hybrid HSE06; DD-PBE0, an unscreened hybrid with a share of 1/ε∞ = 0.249 of exact exchange (with ε∞ from r²SCAN in our DFT code); the meta-GGA r²SCAN; or the GGA PBEsol. With less exact exchange a trapped carrier tends to spread further. The cell has 144 sites, on r²SCAN's lattice from our DFT code, with the Γ point alone, a cutoff of 400 eV and the PAW files Ge_d_GW, N and O. The starting structure and the spin came from an earlier search over sites, shapes and spins, in r²SCAN and HSE06 in our DFT code. HSE06 relaxed it at that spin, aiming at forces under 0.05 eV/Å. Each method was then made self-consistent at that one structure and spin, from HSE06's orbitals. The contact term includes VASP's perturbative term for the core's polarisation at N and O, which VASP finds with a GGA's potential in every method. It leaves out the frozen core's polarisation at Ge. The calculation is scalar-relativistic, with no spin–orbit coupling, and so has no g shift and no orbital term. It has no vibrations either. Nuclear spins, moments and abundances are from EasySpin's table, after Stone (IAEA INDC(NDS)-0658 and 0650).", "lab_check": "For nuclei other than transition-metal guests' own, the method passed its check against 73 measured couplings of 45 centres: HSE06's median error in a coupling's size was 7%, with 65 within 30%. DD-PBE0's was 7%, r²SCAN's 10% and PBEsol's 19%. HSE06's median error in 16 measured quadrupole couplings' sizes was 8%, and 58 of 71 centres had the point group of their source's model. Signs weren't checked, and many of the measured values were read from abstracts or from others' tables. Another 8 measured centres have no finished calculation.", "known_error": "In tests in HSE06 on a few centres, the largest coupling of the atom with the most spin changed by up to 7% in a cell twice as large (5 centres, in SiC, AlN, Si₃N₄ and HfO₂), by up to 3% with a higher cutoff and finer grids (9 centres), and by under 1% when relaxed further (10). In the first two of those tests, weaker couplings changed by up to 11% and 6%. All of those were at the Γ point. For five more centres in smaller cells of InGaZnO₄, In₂O₃ and ZnO, three of them at a mean-value point, the higher cutoff and finer grids changed none by over 4%. In narrower gaps the spin reaches further, and the errors are larger: for Se⁺ in Si, in PBEsol, 512 sites on a mesh changed the nearest Si's coupling by about 20%, and a weaker one by over a factor of two. Each PAW file was tested on a few small radicals or free ions, against all-electron X2C in PySCF in the same functional, with the coupling's operator by our own code. Each isotope below has VASP's error in a for the worst test with s-like spin, and for the worst with pure p or d spin, whose a comes from polarisation alone, where there was such a test. Those errors are percentages of the all-electron HSE06 value, and a positive one lies on the side away from zero. With p or d spin, much of r²SCAN's and PBEsol's difference from HSE06 in a is this error in the core's treatment, so b and the atoms' spins compare the functionals more fairly. The field gradients weren't tested in that way. Quadrupole couplings of B, Zn, Ga, Ge and In may be somewhat off. Searching 61 defects again, with three times the random moves, found a lower state at 7 of their 183 stable charges (4%).", "definitions": "Couplings are for H = S·A·I, with the state's whole spin S, and include the sign of the isotope's magnetic moment. The isotropic part a is the contact term. The axial part b is half of the dipolar principal value of largest size, so an axial tensor has a + 2b along its axis and a − b across it. At g = 2, 28.0 MHz splits a line by 1 mT. Vzz is the electric field gradient's principal value of largest size, and η is |Vxx − Vyy|/|Vzz|. In the methods other than HSE06, b and Vzz are from the principal values whose axes lie nearest to HSE06's. An atom's spin is the net spin, in electrons, of all the space that is nearer to it than to any other atom, so a vacancy's is shared among its neighbours. The parts by angular momentum are those within its PAW sphere, which misses much of a diffuse orbital and can take in some of a neighbour's. Places are in Å from the defect's middle. They and the axes are in the Cartesian frame of the primitive cell below. A small v is a vacancy.", "structure_in_HSE06": {"in_words": "One N lies on a 3-fold site of O, with 3 Ge at 1.90 to 1.92 Å. One N lies on a 3-fold site of O, with 3 Ge at 1.82 to 1.83 Å. Those two atoms are 2.70 Å apart.", "atoms_as_element_x_y_z_spin": ["N -0.25 -1.12 0.71 0.84", "N 0.25 1.12 -0.71 0.08", "Ge 1.07 1.95 0.68 0.00", "Ge 1.08 1.93 -2.12 0.00", "Ge -1.06 -0.17 -0.74 -0.01", "Ge -1.11 -0.22 2.15 -0.01", "Ge 1.12 -2.45 0.71 -0.01", "O 1.99 2.85 -0.72 0.00", "O -2.02 0.62 0.74 0.00"]}, "spin_on_all_atoms_by_element": {"HSE06": {"Ge": -0.02, "N": 0.93, "O": 0.09}, "DD-PBE0": {"Ge": -0.02, "N": 0.93, "O": 0.09}, "r²SCAN": {"Ge": -0.02, "N": 0.91, "O": 0.11}, "PBEsol": {"Ge": -0.01, "N": 0.85, "O": 0.16}}, "isotopes": {"¹⁴N": {"I": "1", "γ/2π_MHz/T": 3.078, "Q_barn": 0.02044, "natural_abundance_percent": 99.632, "tests_on_radicals": {"with s-like spin": {"all_electron_a_in_HSE06_MHz": 127, "VASP's_error_percent": {"HSE06": 2, "r²SCAN": 13, "PBEsol": 5}}, "with pure p spin": {"all_electron_a_in_HSE06_MHz": 26.2, "VASP's_error_percent": {"HSE06": 6, "r²SCAN": 67, "PBEsol": 22}}, "VASP's_error_in_b_in_HSE06_percent": 3}}, "⁷³Ge": {"I": "9/2", "γ/2π_MHz/T": -1.49, "Q_barn": -0.19, "natural_abundance_percent": 7.73, "tests_on_radicals": {"with s-like spin": {"all_electron_a_in_HSE06_MHz": -209, "VASP's_error_percent": {"HSE06": -3, "r²SCAN": -4, "PBEsol": 0}}, "with pure p spin": {"all_electron_a_in_HSE06_MHz": -60.2, "VASP's_error_percent": {"HSE06": -12, "r²SCAN": -18, "PBEsol": 1}}, "VASP's_error_in_b_in_HSE06_percent": -1}}, "¹⁷O": {"I": "5/2", "γ/2π_MHz/T": -5.774, "Q_barn": -0.0256, "natural_abundance_percent": 0.038, "tests_on_radicals": {"with s-like spin": {"all_electron_a_in_HSE06_MHz": -275, "VASP's_error_percent": {"HSE06": 3, "r²SCAN": 15, "PBEsol": 6}}, "with pure p spin": {"all_electron_a_in_HSE06_MHz": -58.8, "VASP's_error_percent": {"HSE06": 5, "r²SCAN": 69, "PBEsol": 19}}, "VASP's_error_in_b_in_HSE06_percent": 2}}}, "about_the_shells": "No symmetry was imposed on the runs. The approximate point group has those of the crystal's operations that keep the nearby atoms within 0.07 Å (0.2 Å in a flexible network, if its bonds match), and the main spins and their couplings within 15%, in HSE06 or on a mesh if one was run. Spins and tensors are averaged over it, since the supercell and its k-point often have less symmetry than the defect. Where they split like nuclei by more than that, the group found is too low. A shell is the nuclei of one element that lie about as far from the defect's middle and whose principal values match within about 5% of the largest, by symmetry or by chance. Its values are their mean, and its place, neighbours and axis are those of one of them. Only the defect's own atoms, those with the most spin and the most strongly coupled are given, and none that lies nearly as close to the defect's image in the next cell. The values are for one frozen structure, whose spin can be gathered on fewer atoms than ESR finds. A real centre that hops or tunnels between like distortions shows their average, and one on another of the host's sites may differ.", "approximate_point_group": "C1", "shells": [{"nucleus": "¹⁴N", "count": 1, "role": "the defect's own and the one with the most spin in HSE06", "place_Å": "-0.25 -1.12 0.71", "neighbours": "3 Ge at 1.90 to 1.92 Å", "spin_on_each_atom": {"HSE06": 0.845, "DD-PBE0": 0.846, "r²SCAN": 0.791, "PBEsol": 0.647}, "spin_in_its_sphere_in_HSE06": {"s": 0.022, "p": 0.558}, "isotropic_a_MHz": {"HSE06": 32.8, "DD-PBE0": 32.5, "r²SCAN": 54.8, "PBEsol": 19.5}, "core's_part_of_a_in_HSE06_MHz": -41.2, "axial_b_MHz": {"HSE06": 40.4, "DD-PBE0": 40.4, "r²SCAN": 38.5, "PBEsol": 30.8}, "principal_values_in_HSE06_MHz": [114, -7.74, -7.32], "axis_of_b_in_HSE06": "0.69 0.72 -0.06", "quadrupole_coupling_eQVzz/h_MHz": {"HSE06": 3.49, "DD-PBE0": 3.51, "r²SCAN": 3.0, "PBEsol": 1.69}, "η_in_HSE06": 0.25}, {"nucleus": "¹⁴N", "count": 1, "role": "the defect's own", "place_Å": "0.25 1.12 -0.71", "from_the_nearest_atom_with_the_most_spin_Å": 2.7, "neighbours": "3 Ge at 1.82 to 1.83 Å", "spin_on_each_atom": {"HSE06": 0.085, "DD-PBE0": 0.083, "r²SCAN": 0.123, "PBEsol": 0.204}, "spin_in_its_sphere_in_HSE06": {"s": 0.004, "p": 0.061}, "isotropic_a_MHz": {"HSE06": 8.79, "DD-PBE0": 8.76, "r²SCAN": 11.9, "PBEsol": 9.29}, "core's_part_of_a_in_HSE06_MHz": -4.53, "axial_b_MHz": {"HSE06": 4.76, "DD-PBE0": 4.7, "r²SCAN": 6.69, "PBEsol": 10.1}, "principal_values_in_HSE06_MHz": [18.3, 4.12, 3.94], "axis_of_b_in_HSE06": "-0.30 0.91 -0.27", "quadrupole_coupling_eQVzz/h_MHz": {"HSE06": -3.83, "DD-PBE0": -3.84, "r²SCAN": -3.46, "PBEsol": -2.62}, "η_in_HSE06": 0.06}, {"nucleus": "⁷³Ge", "count": 1, "place_Å": "-1.11 -0.22 2.15", "from_the_nearest_atom_with_the_most_spin_Å": 1.9, "neighbours": "5 O at 1.87 to 1.93 Å and 1 N at 1.90 Å", "spin_on_each_atom": {"HSE06": -0.005, "DD-PBE0": -0.005, "r²SCAN": -0.007, "PBEsol": -0.003}, "spin_in_its_sphere_in_HSE06": {"s": -0.006, "p": -0.009, "d": 0.002}, "isotropic_a_MHz": {"HSE06": 19.0, "DD-PBE0": 18.9, "r²SCAN": 17.8, "PBEsol": 16.0}, "axial_b_MHz": {"HSE06": 0.47, "DD-PBE0": 0.47, "r²SCAN": 0.48, "PBEsol": 0.29}, "principal_values_in_HSE06_MHz": [19.9, 18.5, 18.4], "axis_of_b_in_HSE06": "-0.58 0.53 0.62", "quadrupole_coupling_eQVzz/h_MHz": {"HSE06": 33.4, "DD-PBE0": 33.4, "r²SCAN": 33.0, "PBEsol": 33.7}, "η_in_HSE06": 0.57}, {"nucleus": "⁷³Ge", "count": 1, "place_Å": "-1.06 -0.17 -0.74", "from_the_nearest_atom_with_the_most_spin_Å": 1.91, "neighbours": "2 N at 1.83 to 1.91 Å and 4 O at 1.89 to 2.00 Å", "spin_on_each_atom": {"HSE06": -0.01, "DD-PBE0": -0.009, "r²SCAN": -0.011, "PBEsol": -0.008}, "spin_in_its_sphere_in_HSE06": {"s": -0.005, "p": -0.011, "d": 0.001}, "isotropic_a_MHz": {"HSE06": 16.7, "DD-PBE0": 16.6, "r²SCAN": 15.9, "PBEsol": 16.2}, "axial_b_MHz": {"HSE06": 0.45, "DD-PBE0": 0.45, "r²SCAN": 0.49, "PBEsol": 0.36}, "principal_values_in_HSE06_MHz": [17.6, 16.6, 15.9], "axis_of_b_in_HSE06": "-0.42 0.71 -0.56", "quadrupole_coupling_eQVzz/h_MHz": {"HSE06": -33.5, "DD-PBE0": -33.5, "r²SCAN": -32.5, "PBEsol": -32.2}, "η_in_HSE06": 0.44}, {"nucleus": "⁷³Ge", "count": 1, "place_Å": "1.12 -2.45 0.71", "from_the_nearest_atom_with_the_most_spin_Å": 1.92, "neighbours": "5 O at 1.89 to 1.90 Å and 1 N at 1.92 Å", "spin_on_each_atom": {"HSE06": -0.006, "DD-PBE0": -0.005, "r²SCAN": -0.007, "PBEsol": -0.003}, "spin_in_its_sphere_in_HSE06": {"s": -0.005, "p": -0.009, "d": 0.001}, "isotropic_a_MHz": {"HSE06": 15.7, "DD-PBE0": 15.6, "r²SCAN": 14.6, "PBEsol": 12.9}, "axial_b_MHz": {"HSE06": 0.43, "DD-PBE0": 0.43, "r²SCAN": 0.46, "PBEsol": 0.27}, "principal_values_in_HSE06_MHz": [16.6, 15.4, 15.2], "axis_of_b_in_HSE06": "-0.71 0.71 0.01", "quadrupole_coupling_eQVzz/h_MHz": {"HSE06": -16.9, "DD-PBE0": -16.9, "r²SCAN": -16.6, "PBEsol": -16.9}, "η_in_HSE06": 0.59}, {"nucleus": "¹⁷O", "count": 1, "place_Å": "-2.46 -1.60 2.15", "from_the_nearest_atom_with_the_most_spin_Å": 2.68, "neighbours": "3 Ge at 1.87 to 1.93 Å", "spin_on_each_atom": {"HSE06": 0.018, "DD-PBE0": 0.018, "r²SCAN": 0.02, "PBEsol": 0.022}, "spin_in_its_sphere_in_HSE06": {"s": 0.001, "p": 0.014}, "isotropic_a_MHz": {"HSE06": -7.34, "DD-PBE0": -7.34, "r²SCAN": -7.39, "PBEsol": -4.82}, "core's_part_of_a_in_HSE06_MHz": 2.4, "axial_b_MHz": {"HSE06": -3.44, "DD-PBE0": -3.43, "r²SCAN": -3.76, "PBEsol": -3.75}, "principal_values_in_HSE06_MHz": [-14.2, -4.03, -3.78], "axis_of_b_in_HSE06": "0.91 -0.03 -0.42", "quadrupole_coupling_eQVzz/h_MHz": {"HSE06": 7.79, "DD-PBE0": 7.78, "r²SCAN": 7.58, "PBEsol": 7.47}, "η_in_HSE06": 0.02}, {"nucleus": "¹⁷O", "count": 1, "place_Å": "-2.46 -1.59 -0.73", "from_the_nearest_atom_with_the_most_spin_Å": 2.68, "neighbours": "3 Ge at 1.86 to 2.00 Å", "spin_on_each_atom": {"HSE06": 0.013, "DD-PBE0": 0.013, "r²SCAN": 0.014, "PBEsol": 0.016}, "spin_in_its_sphere_in_HSE06": {"p": 0.01}, "isotropic_a_MHz": {"HSE06": -3.23, "DD-PBE0": -3.23, "r²SCAN": -3.18, "PBEsol": -1.39}, "core's_part_of_a_in_HSE06_MHz": 1.75, "axial_b_MHz": {"HSE06": -2.62, "DD-PBE0": -2.62, "r²SCAN": -2.86, "PBEsol": -2.94}, "principal_values_in_HSE06_MHz": [-8.47, -0.73, -0.48], "axis_of_b_in_HSE06": "0.88 -0.11 0.46", "quadrupole_coupling_eQVzz/h_MHz": {"HSE06": 7.9, "DD-PBE0": 7.89, "r²SCAN": 7.7, "PBEsol": 7.58}, "η_in_HSE06": 0.06}, {"nucleus": "¹⁷O", "count": 1, "place_Å": "0.24 1.12 2.17", "from_the_nearest_atom_with_the_most_spin_Å": 2.71, "neighbours": "3 Ge at 1.85 to 1.91 Å", "spin_on_each_atom": {"HSE06": 0.012, "DD-PBE0": 0.012, "r²SCAN": 0.013, "PBEsol": 0.013}, "spin_in_its_sphere_in_HSE06": {"p": 0.01}, "isotropic_a_MHz": {"HSE06": -3.28, "DD-PBE0": -3.28, "r²SCAN": -3.22, "PBEsol": -1.73}, "core's_part_of_a_in_HSE06_MHz": 1.67, "axial_b_MHz": {"HSE06": -2.53, "DD-PBE0": -2.53, "r²SCAN": -2.69, "PBEsol": -2.63}, "principal_values_in_HSE06_MHz": [-8.35, -0.89, -0.6], "axis_of_b_in_HSE06": "-0.01 0.92 0.39", "quadrupole_coupling_eQVzz/h_MHz": {"HSE06": 7.55, "DD-PBE0": 7.54, "r²SCAN": 7.36, "PBEsol": 7.31}, "η_in_HSE06": 0.18}], "agreement_between_methods": {"about": "Each is against HSE06. The overlap is 1 − Σ|s − s′|/Σ(|s| + |s′|) over all atoms, and is 1 where their spins are the same. The counts and the mean are over the shells above that have a principal value of 5 MHz or more in HSE06, and the mean is of the changes' sizes, in the principal value whose axis lies nearest to that of HSE06's largest. DD-PBE0 has nearly HSE06's share of exact exchange in this host, so their agreement is little test.", "DD-PBE0": {"overlap_of_the_atoms'_spins": 1.0, "shells_with_the_same_sign_of_a": "8 of 8", "same_strongest_shell": true, "mean_change_in_the_largest_principal_value_percent": 0}, "r²SCAN": {"overlap_of_the_atoms'_spins": 0.94, "shells_with_the_same_sign_of_a": "8 of 8", "same_strongest_shell": true, "mean_change_in_the_largest_principal_value_percent": 10}, "PBEsol": {"overlap_of_the_atoms'_spins": 0.81, "shells_with_the_same_sign_of_a": "8 of 8", "same_strongest_shell": true, "mean_change_in_the_largest_principal_value_percent": 22}}, "host_crystal": {"space_group": "P4_2/mnm", "primitive_cell_Å": ["0.0000 0.0000 2.8701", "4.4116 0.0000 0.0000", "0.0000 4.4116 0.0000"], "supercell_matrix": [[3, 0, 2], [-3, 2, 0], [-3, 0, 2]], "nearest_image_Å": 12.3}, "run_times": ["a rough start in PBEsol or PBEsol+U, an HSE06 relaxation, and the couplings in HSE06 and then in the three other methods, in VASP (144 atoms): 4,066 s on 16 vCPUs (Intel Xeon)."]}